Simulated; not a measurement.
{"formula": "Li2PbThS4", "space_group": "P2/m", "property": "effective masses", "method": {"name": "r²SCAN without spin–orbit coupling or phonons, as the bare bands' conductivity masses, averaged over each edge's carriers at 300 K", "program": "The DFT code and BoltzTraP2 26.3.1", "known_error": "We have no test on the bands of thorium, whose masses depend strongly on the functional."}, "notes": ["A carrier's mass is the harmonic mean over directions.", "The distance to the next band is the least at one k-point, among the states within 0.1 eV of the edge.", "In reality an actinide's 5f bands are much changed by spin–orbit coupling and by correlation, which are left out, so the figures for any edge that is made of them are only a rough guide.", "Coordinates of k are in the reciprocal axes of the conventional cell."], "caution": "The crystal's structure or ground state is in some doubt; see the notes after the results.", "structure": {"cell": {"a": 6.621, "b": 4.106, "c": 7.145, "beta": 110.15}, "sites": [["Li", "1a", 0, 0, 0], ["Li", "1f", 0, 0.5, 0.5], ["Pb", "1e", 0.5, 0.5, 0], ["Th", "1g", 0.5, 0, 0.5], ["S", "2m", 0.2408, 0, 0.7291], ["S", "2n", 0.2442, 0.5, 0.263]], "relaxed_in": "r²SCAN", "starting_structure": "a calculated one from the Alexandria database"}, "values": {"electron_mass_mₑ": 1.1, "electron_masses_by_direction_mₑ": {"at 2° from [101]": 0.73, "along b": 0.85, "at 3° from [10−1]": 6.5}, "electron_density_of_states_mass_mₑ": 1.5, "effective_density_of_conduction_states_at_300_K_per_cm3": 4.4e+19, "conduction_bottom_at": "Γ", "distance_to_the_next_conduction_band_eV": 0.43, "hole_mass_mₑ": 0.86, "hole_masses_by_direction_mₑ": {"at 11° from the normal to the ab plane": 0.44, "along b": 1.1, "at 11° from a": 3.6}, "hole_density_of_states_mass_mₑ": 2.3, "effective_density_of_valence_states_at_300_K_per_cm3": 8.6e+19, "valence_top_at": "near k = (0, 0.09, 0.5)", "distance_to_the_next_valence_band_eV": 0.9}, "ground_state": {"method": "r²SCAN", "program": "dft", "energy_above_hull_meV_per_atom": 60, "magnetic_order": "none"}, "notes_on_the_results": {"notes": ["The remaining notes are on the crystal's structure and ground state.", "Spin–orbit coupling narrows the gap in r²SCAN little, if at all. In our tests on such compounds of Pb, Bi or Po, that gap was typically 20 to 30% narrower than HSE06's, which may itself be too wide."]}, "run_times": {"this_property": ["r²SCAN single point with band energies, 2 runs (8 atoms, 54 k-points): 8 s (bands at 1 k-point) and 13 s (bands at 88 k-points) on 4 vCPUs (Intel Xeon).", "r²SCAN single point with band energies, 4 runs (8 atoms, 54 k-points): from 4 s (bands at 320 k-points) to 17 s (bands at 265 k-points) on 16 vCPUs, summing to 44 s.", "BoltzTraP2, band interpolation and Boltzmann transport (8 atoms, 3 bands, 607 irreducible k-points): 5 s on 4 vCPUs (AMD EPYC).", "Together these used 13 vCPU-minutes."]}}